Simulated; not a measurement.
{"material": "amorphous Si₅₂Ge₃₃Sr₁₅ oxide", "family": "silicate glasses and oxynitrides", "design": {"base": "Si", "second": "Ge", "second_percent": 33, "third": "Sr", "third_percent": 15, "fourth": null, "fourth_percent": 0, "nitrogen": 0}, "nominal_atomic_percent": {"Ge": 11.58, "O": 64.91, "Si": 18.25, "Sr": 5.26}, "method": "The learned potential PET-MAD-S 1.6 cooled 6 melts of about 99 atoms (starting temperature 4000 to 4500 K) at 88 to 99 K/ps, with its pressure corrected to DFT's, to 45% of their starting temperature, and then to 300 K in a few ps. r²SCAN+rVV10 then relaxed each glass's atoms and volume at 0 K. Springs kept the hot anions from pairing. So fast a quench leaves more disorder than a real glass has, and the composition may really crystallise or unmix. VASP then calculated the cells in r²SCAN+rVV10 at one k-point, without spin. A cell counts as relaxed if no force is over 0.15 eV/Å. A learned potential proposes how the ions follow a strain or a field, and directions in which it slides are pinned. That can leave one cell's modulus a fifth too high. The moduli are Voigt's averages, an upper bound. Neighbours are counted within 1.32 times the cation's usual distance to its three nearest anions, and their means are over the cations. The mean bond length averages each kind of bond's median. The formation energy is from the elements' crystals and molecules, whose runs had their own cutoff and k-meshes, with no correction. The electrons' responses are plain r²SCAN's. The spectrum is of independent electrons on a finer mesh, with the empty bands raised by HSE06's shift. Tauc's line is fitted where α is 30,000 to 200,000 per cm, and no gap is given where it ends well below the cells' lowest transitions. The index is at 633 nm, from ε∞ in a finite field, with that spectrum's dispersion.", "check_against_measurements": {"summary": "Against measurements on dense films and bulk glasses of oxides and oxynitrides, this method's mean error, and its root-mean-square error in a change, were: density 1% low and 5% (45 cases); Young's modulus 18% low and 21% (29 cases); index 1% high and 3% (34 cases); dielectric constant κ 3% low and 37% (76 cases); Tauc gap 13% low and 23% (31 cases, and 1 with no value). Over amorphous materials of all sorts, they were 1% high and 2% for 50 bond lengths, and 1% high and 13% for 53 coordination numbers. No formation energy or thermal conductivity was compared.", "properties": {"density": {"bar": "met", "least_change_taken_as_resolved": "12%"}, "Young's modulus": {"bar": "missed, with an error in a change of 21% (23% among films), against a bar of 11% and 64% for predicting no change", "least_change_taken_as_resolved": "26%"}, "refractive index": {"bar": "missed, with an error in a change of 4.1% among films, against a bar of 3.5% and 19% for predicting no change", "least_change_taken_as_resolved": "7%"}, "dielectric constant κ": {"bar": "missed, with an error in a change of 37% (45% among films), against a bar of 15% and 90% for predicting no change", "least_change_taken_as_resolved": "57%"}, "Tauc gap": {"bar": "missed, with an error in a change of 23%, against a bar of 9% and 39% for predicting no change", "least_change_taken_as_resolved": "26%"}, "mean bond length": {"bar": "missed, with an error in a change of 2.7% among films, against a bar of 2% and 22% for predicting no change", "least_change_taken_as_resolved": "4%"}, "mean coordination number": {"bar": "missed, with an error in a change of 13% (15% among films), against a bar of 10% and 69% for predicting no change", "least_change_taken_as_resolved": "17%"}}}, "density_g_per_cm3": {"mean": 3.179, "standard_error": 0.045, "cells": 6}, "youngs_modulus_gpa": {"mean": 59.546, "standard_error": 2.341, "cells": 6}, "refractive_index": {"mean": 1.57, "standard_error": 0.008, "cells": 4}, "static_dielectric_constant": {"mean": 5.933, "standard_error": 0.216, "cells": 4}, "tauc_gap_ev": {"mean": 5.387, "standard_error": 0.085, "cells": 4}, "mean_coordination": {"mean": 4.476, "standard_error": 0.061, "cells": 6}, "mean_bond_length_angstrom": {"mean": 1.89, "standard_error": 0.014, "cells": 6}, "formation_energy_ev_per_atom": {"mean": -2.6, "standard_error": 0.007, "cells": 6}, "reuss_lower_bound_on_youngs_modulus_gpa": 51.704, "neighbours": {"Ge": {"O": {"number": 4.217, "median_distance_angstrom": 1.763}}, "O": {"Ge": {"number": 0.756, "median_distance_angstrom": 1.763}, "Si": {"number": 1.122, "median_distance_angstrom": 1.624}, "Sr": {"number": 0.54, "median_distance_angstrom": 2.619}}, "Si": {"O": {"number": 4.0, "median_distance_angstrom": 1.624}}, "Sr": {"O": {"number": 6.71, "median_distance_angstrom": 2.619}}}, "spectrum": {"note": "Near and below the gap it includes the defect states that so fast a quench leaves.", "photon_energy_ev": [4.4, 4.9, 5.4, 5.9, 6.4, 6.9, 7.4, 7.9, 8.4], "epsilon_2": [0.0, 0.005, 0.039, 0.089, 0.179, 0.384, 0.648, 0.784, 0.964]}, "notes_on_the_results": {"remarks": ["HSE06's highest filled and lowest empty levels at Γ, which may be a defect's, lie 4.67, 4.73, 4.60, 4.62 eV apart in the cells. It puts the six levels on each side of the gap 1.26 eV further apart, on average, than r²SCAN does.", "Tauc's line is fitted to the cells' mean r²SCAN spectrum of independent electrons, raised by that much, where α is 30,000 to 200,000 cm⁻¹. α first reaches 10,000 cm⁻¹ at 5.70 eV and 100,000 cm⁻¹ at 7.10 eV.", "The cells' own indices are 1.560, 1.581, 1.586, 1.554, and those cells' mean density is 3.127 g/cm³."]}, "run_times": ["melt and quench on the learned potential PET-MAD-S 1.6 (with VASP's single points, to correct its pressure), 6 runs (97 to 100 atoms): 6,847 to 11,941 s each on 4 vCPUs (AMD EPYC).", "r²SCAN+rVV10 relaxation in VASP, 6 runs (97 to 100 atoms): 869 to 5,633 s each on 16 vCPUs (AMD EPYC, Intel Xeon).", "r²SCAN response to a field in VASP, 4 runs (97 to 100 atoms): 1,258 to 2,878 s each on 16 vCPUs (AMD EPYC, Intel Xeon).", "r²SCAN response to a field in VASP (again, by damped steps, as the Born charges had missed their sum rule), 3 runs (99 to 100 atoms): 3,590 to 4,138 s each on 16 vCPUs (AMD EPYC).", "r²SCAN+rVV10 force constants in VASP, 4 runs (97 to 100 atoms): 1,132 to 1,821 s each on 16 vCPUs (AMD EPYC).", "r²SCAN+rVV10 elastic constants in VASP, 6 runs (97 to 100 atoms): 1,649 to 2,360 s each on 16 vCPUs (AMD EPYC, Intel Xeon).", "HSE06 levels in VASP, 4 runs (97 to 100 atoms): 199 to 600 s each on 16 vCPUs (AMD EPYC, Intel Xeon).", "r²SCAN optical spectrum in VASP, 4 runs (97 to 100 atoms): 732 to 2,353 s each on 16 vCPUs (AMD EPYC)."]}